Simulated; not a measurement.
{"material": "amorphous Al₂Ti₂O₇ on Si", "family": "amorphous insulators on silicon, germanium and other cubic channels", "design": {"channel": "Si", "host": "Ti", "guest": "Al", "share": 0.5, "nitrogen": 0}, "what": "one periodic stack of amorphous Al₂Ti₂O₇ and Si(001), with two interfaces", "formula": "Al22Ti22O93Si88", "method": "A stack is periodic, with two abrupt interfaces on Si(001), and has no native oxide, interlayer, hydrogen or fixed charge. The insulator has just enough extra anions to take the electrons of the faces' cut bonds. The insulator was melted and quenched between the faces by the learned potential PET-MAD, with every mass set to 25 u, under restraints that keep the channel whole, its back bonds free of anions, the anions apart and the film unpolarised. Then r²SCAN relaxed it for up to about eight steps at one k-point, with the channel's inner planes held, and lined up the two sides by the potentials at their atoms. The insulator's edges are medians over 6 cells of the glass alone, which PET-MAD quenched and r²SCAN relaxed. They are from PBE0 with 1/ε∞ of exact exchange, in one snapshot of PET-MAD's zero-point and 300 K vibrations. The channel's edges are HSE06's at r²SCAN's lattice, with the valence edge raised as spin–orbit coupling raises r²SCAN's. The code is our DFT code, but for the channel's lattice and spin–orbit shift and the glass's ε∞, which are VASP's.", "check_against_measurements": {"summary": "This method failed its check, against internal photoemission from one group on 12 channels and photoemission from seven groups on silicon. Between channels, a change in the insulator's conduction edge over the channel's valence edge was 0.68 eV off (root mean square), where 0.5 was allowed and predicting no change gives 0.70. A change of insulator was 0.69 eV off for electrons, against 0.64, and 0.87 for holes, against 0.92. Without silica, both were about twice as far off as predicting no change. Against internal photoemission, the conduction edges of insulators other than silica lay 0.5 eV too low on silicon, on average, and 0.5 eV too high on germanium. Barriers for holes were 0.7 eV too high on average, and Al₂O₃'s and HfO₂'s on silicon 0.9 to 2.3 eV too high. Nine of the alloy channels weren't compared, SiGe among them. The channel's gap, which the barrier for electrons subtracts, is unchecked, as are the density, the permittivity and the bonds.", "properties": {}}, "caveats": ["The potential feels no long-range field, and it sets where the ions near the interface end up, and so the interface's dipole. Melting eight pairs again in r²SCAN moved their mean barriers by up to 0.7 eV, and the standard errors leave that out.", "A stack has a gap if r²SCAN gives it over 0.3 eV at its one k-point. The others are averaged in, and the mean is unsound if they are the majority.", "By our own rule, a cell is partly crystallised if its cations' strongest Bragg peak is over half a perfect crystal's. Glassy ones have 0.15 to 0.4 of it, and some lie between.", "The hybrid's gaps of these glasses can miss those of real films by about 2 eV either way. Silica's is 9.9 eV against a measured 8.9 (Afanas'ev and Stesmans, 2000)."], "against_photoemission": "This very pair wasn't compared. In the check's Al₂O₃ on Si, the insulator's conduction edge over the channel's valence edge is 1.37 eV below the median of 4 series of measurements (whose values span 0.6 eV), and the barrier for holes is 1.87 eV above the median of 6 series of measurements (whose values span 1.0 eV). In the check's Al₂Hf₂O₇ on Si, the insulator's conduction edge over the channel's valence edge is 0.76 eV below one group's measured value, and the barrier for holes is 1.77 eV above one group's measured value. In the check's AlLaO₃ on Si, the insulator's conduction edge over the channel's valence edge is within 0.1 eV of one group's measured value, and the barrier for holes is 0.36 eV above what follows from that group's gap of the insulator. In the check's TiO₂ on Si, the barrier for holes is 1.13 eV above one group's measured value. This design may miss by another amount.", "this_stack": {"electron_barrier_ev": null, "hole_barrier_ev": null, "r2scan_gap_at_one_k_point_ev": 0.029}, "mean_of_all_stacks": {"electron_barrier_ev": null, "hole_barrier_ev": null, "percent_with_a_gap": 10.0}, "partly_crystallised": false, "strongest_bragg_peak_of_the_cations": 0.2, "mean_atom_of_the_channel_faces": {"bonds_to_insulator_anions": 2.0, "bonds_to_insulator_cations": 0.0, "bonds_along_the_face": 0.0, "share_with_under_four_bonds": 0.0}, "largest_force_left_ev_angstrom": 0.098, "quench_ps": 13.8, "structure_from_learned_potential": {"lattice_angstrom": [[10.88, 0.0, 0.0], [0.0, 10.88, 0.0], [0.0, 0.0, 32.261]], "sites_fractional": [["Si", 0.97, 0.974, 0.4264], ["Si", 0.2631, 0.2745, 0.4213], ["Si", 0.0205, 0.5414, 0.4276], ["Si", 0.2311, 0.7465, 0.4276], ["Si", 0.5279, 0.0293, 0.4286], ["Si", 0.7171, 0.2508, 0.4232], ["Si", 0.4706, 0.4749, 0.4205], ["Si", 0.7731, 0.7599, 0.4241], ["Si", 0.1191, 0.3862, 0.3828], ["Si", 0.3765, 0.1252, 0.3828], ["Si", 0.1197, 0.878, 0.3819], ["Si", 0.3702, 0.6332, 0.3833], ["Si", 0.6131, 0.3751, 0.3758], ["Si", 0.8697, 0.1307, 0.3855], ["Si", 0.627, 0.8781, 0.3847], ["Si", 0.88, 0.6293, 0.379], ["Si", 0.9981, 0.2518, 0.3407], ["Si", 0.2498, 0.0007, 0.3397], ["Si", 0.0031, 0.7527, 0.3369], ["Si", 0.2492, 0.5044, 0.3389], ["Si", 0.4942, 0.2448, 0.336], ["Si", 0.7507, 0.0022, 0.3399], ["Si", 0.5014, 0.7531, 0.3404], ["Si", 0.7506, 0.5009, 0.3381], ["Si", 0.125, 0.125, 0.2951], ["Si", 0.375, 0.375, 0.2951], ["Si", 0.125, 0.625, 0.2951], ["Si", 0.375, 0.875, 0.2951], ["Si", 0.625, 0.125, 0.2951], ["Si", 0.875, 0.375, 0.2951], ["Si", 0.625, 0.625, 0.2951], ["Si", 0.875, 0.875, 0.2951], ["Si", 0.0, 0.0, 0.2529], ["Si", 0.25, 0.25, 0.2529], ["Si", 0.0, 0.5, 0.2529], ["Si", 0.25, 0.75, 0.2529], ["Si", 0.5, 0.0, 0.2529], ["Si", 0.75, 0.25, 0.2529], ["Si", 0.5, 0.5, 0.2529], ["Si", 0.75, 0.75, 0.2529], ["Si", 0.125, 0.375, 0.2108], ["Si", 0.375, 0.125, 0.2108], ["Si", 0.125, 0.875, 0.2108], ["Si", 0.375, 0.625, 0.2108], ["Si", 0.625, 0.375, 0.2108], ["Si", 0.875, 0.125, 0.2108], ["Si", 0.625, 0.875, 0.2108], ["Si", 0.875, 0.625, 0.2108], ["Si", 0.0, 0.25, 0.1686], ["Si", 0.25, 0.0, 0.1686], ["Si", 0.0, 0.75, 0.1686], ["Si", 0.25, 0.5, 0.1686], ["Si", 0.5, 0.25, 0.1686], ["Si", 0.75, 0.0, 0.1686], ["Si", 0.5, 0.75, 0.1686], ["Si", 0.75, 0.5, 0.1686], ["Si", 0.125, 0.125, 0.1265], ["Si", 0.375, 0.375, 0.1265], ["Si", 0.125, 0.625, 0.1265], ["Si", 0.375, 0.875, 0.1265], ["Si", 0.625, 0.125, 0.1265], ["Si", 0.875, 0.375, 0.1265], ["Si", 0.625, 0.625, 0.1265], ["Si", 0.875, 0.875, 0.1265], ["Si", 0.0049, 0.9959, 0.0837], ["Si", 0.2489, 0.2497, 0.085], ["Si", 0.9948, 0.5101, 0.0849], ["Si", 0.25, 0.7456, 0.0836], ["Si", 0.5003, 0.0036, 0.0838], ["Si", 0.7528, 0.2423, 0.0849], ["Si", 0.5022, 0.5, 0.0847], ["Si", 0.7476, 0.7502, 0.0833], ["Si", 0.1322, 0.3917, 0.0474], ["Si", 0.3671, 0.1211, 0.0415], ["Si", 0.1219, 0.8638, 0.0402], ["Si", 0.3799, 0.6244, 0.0416], ["Si", 0.6223, 0.3645, 0.0452], ["Si", 0.8821, 0.1219, 0.0418], ["Si", 0.6303, 0.8834, 0.0415], ["Si", 0.8651, 0.623, 0.039], ["Si", 0.9933, 0.2812, 0.0098], ["Si", 0.2682, 0.969, 1.0], ["Si", 0.9761, 0.7606, 0.9963], ["Si", 0.275, 0.4801, 0.9995], ["Si", 0.4756, 0.2666, 0.0025], ["Si", 0.7799, 0.9799, 0.9974], ["Si", 0.4855, 0.7737, 0.0028], ["Si", 0.7637, 0.4603, 0.002], ["O", 0.6827, 0.5002, 0.5341], ["Ti", 0.4654, 0.5493, 0.6384], ["O", 0.9994, 0.6654, 0.8667], ["O", 0.6393, 0.9206, 0.5795], ["O", 0.4612, 0.9222, 0.8153], ["O", 0.8685, 0.2717, 0.7662], ["O", 0.7892, 0.4912, 0.6306], ["Al", 0.6307, 0.0738, 0.677], ["O", 0.971, 0.253, 0.6123], ["Al", 0.6071, 0.9452, 0.8431], ["O", 0.382, 0.7831, 0.7365], ["O", 0.9297, 0.4935, 0.6949], ["O", 0.5851, 0.6392, 0.5978], ["O", 0.4809, 0.974, 0.4719], ["O", 0.6831, 0.4729, 0.9592], ["Ti", 0.0232, 0.9029, 0.7741], ["O", 0.0291, 0.6919, 0.955], ["O", 0.3132, 0.5616, 0.611], ["O", 0.8869, 0.2662, 0.6792], ["O", 0.3199, 0.4679, 0.7541], ["Ti", 0.6908, 0.0849, 0.5804], ["O", 0.5921, 0.6372, 0.6788], ["O", 0.1364, 0.62, 0.7152], ["Al", 0.2166, 0.4424, 0.5896], ["O", 0.4892, 0.1253, 0.6575], ["O", 0.0305, 0.019, 0.4694], ["Ti", 0.5818, 0.2268, 0.8336], ["O", 0.5516, 0.7176, 0.9621], ["O", 0.3781, 0.8713, 0.9891], ["O", 0.8694, 0.8677, 0.4398], ["O", 0.3524, 0.6097, 0.6841], ["O", 0.953, 0.7365, 0.7815], ["O", 0.4193, 0.8336, 0.5475], ["O", 0.2278, 0.6483, 0.8758], ["O", 0.7088, 0.139, 0.7191], ["Al", 0.2036, 0.4284, 0.7915], ["O", 0.5892, 0.1084, 0.7876], ["Ti", 0.9786, 0.5122, 0.5301], ["Al", 0.2872, 0.2747, 0.849], ["O", 0.1103, 0.9193, 0.7251], ["Al", 0.4614, 0.7857, 0.7859], ["O", 0.131, 0.6385, 0.4396], ["O", 0.8323, 0.12, 0.5564], ["O", 0.0069, 0.0587, 0.7946], ["Ti", 0.1935, 0.6168, 0.6587], ["Al", 0.4471, 0.2361, 0.6115], ["O", 0.3761, 0.3724, 0.9887], ["O", 0.7285, 0.0439, 0.955], ["Ti", 0.9914, 0.5581, 0.7513], ["O", 0.9159, 0.3664, 0.5401], ["Ti", 0.6747, 0.4405, 0.9036], ["O", 0.0937, 0.2388, 0.9754], ["Al", 0.8289, 0.3664, 0.8098], ["O", 0.3842, 0.6618, 0.8067], ["Ti", 0.941, 0.4066, 0.6458], ["O", 0.7474, 0.3524, 0.459], ["Al", 0.3653, 0.5773, 0.8536], ["O", 0.2447, 0.0025, 0.6704], ["O", 0.2547, 0.2307, 0.8989], ["O", 0.5872, 0.8439, 0.8839], ["Ti", 0.9355, 0.3078, 0.8911], ["O", 0.5705, 0.3148, 0.8863], ["O", 0.7397, 0.621, 0.9], ["O", 0.7093, 0.9194, 0.803], ["O", 0.4104, 0.1895, 0.8281], ["O", 0.351, 0.0863, 0.5985], ["O", 0.3674, 0.375, 0.4357], ["Al", 0.9064, 0.1355, 0.6456], ["O", 0.7774, 0.2811, 0.9196], ["Ti", 0.6991, 0.5076, 0.4799], ["Al", 0.3825, 0.0051, 0.6434], ["O", 0.6062, 0.9387, 0.7085], ["O", 0.8439, 0.9188, 0.7464], ["O", 0.0996, 0.1684, 0.5424], ["Ti", 0.1472, 0.1531, 0.9311], ["O", 0.6327, 0.09, 0.8697], ["O", 0.8862, 0.5155, 0.7986], ["Al", 0.7372, 0.5625, 0.5806], ["O", 0.9468, 0.2828, 0.837], ["O", 0.5001, 0.5733, 0.8854], ["Ti", 0.2873, 0.6214, 0.7464], ["O", 0.2114, 0.0156, 0.9563], ["Al", 0.4303, 0.0678, 0.7909], ["O", 0.7415, 0.7015, 0.8234], ["Al", 0.142, 0.1047, 0.4919], ["O", 0.878, 0.8712, 0.9844], ["Ti", 0.7831, 0.7728, 0.7715], ["O", 0.5409, 0.5124, 0.463], ["O", 0.2727, 0.0408, 0.5185], ["O", 0.6686, 0.3389, 0.8086], ["Ti", 0.5236, 0.8079, 0.5879], ["O", 0.2797, 0.8139, 0.4689], ["O", 0.4609, 0.8585, 0.6423], ["Al", 0.9543, 0.2244, 0.5583], ["O", 0.8842, 0.6097, 0.5639], ["Al", 0.3643, 0.9103, 0.5016], ["O", 0.9897, 0.005, 0.6508], ["O", 0.1066, 0.4698, 0.6343], ["O", 0.219, 0.533, 0.9564], ["Al", 0.1037, 0.9117, 0.6682], ["O", 0.6964, 0.412, 0.7145], ["O", 0.7442, 0.0916, 0.6371], ["O", 0.7347, 0.6692, 0.4621], ["Al", 0.2535, 0.1492, 0.5617], ["O", 0.2992, 0.2996, 0.5843], ["O", 0.0309, 0.4407, 0.9081], ["Ti", 0.5926, 0.7002, 0.9079], ["O", 0.1986, 0.2212, 0.4623], ["O", 0.1529, 0.5936, 0.7931], ["O", 0.0013, 0.1583, 0.9048], ["Al", 0.7034, 0.0132, 0.7564], ["Al", 0.7854, 0.2791, 0.7209], ["O", 0.5973, 0.7528, 0.7561], ["O", 0.8841, 0.3725, 0.9923], ["O", 0.1353, 0.4934, 0.5476], ["Al", 0.2118, 0.0551, 0.7219], ["Ti", 0.5255, 0.7827, 0.7038], ["O", 0.1381, 0.8496, 0.8116], ["O", 0.3071, 0.4334, 0.8392], ["O", 0.1407, 0.7664, 0.6478], ["O", 0.8051, 0.4377, 0.8654], ["O", 0.5741, 0.1993, 0.5796], ["Ti", 0.107, 0.5878, 0.9175], ["O", 0.0642, 0.412, 0.7598], ["O", 0.6266, 0.1398, 0.4404], ["O", 0.9533, 0.5185, 0.4721], ["O", 0.8037, 0.651, 0.729], ["Ti", 0.6563, 0.1642, 0.9238], ["Ti", 0.0365, 0.215, 0.7774], ["O", 0.1774, 0.2713, 0.8089], ["O", 0.4828, 0.3907, 0.6353], ["O", 0.5412, 0.2054, 0.9622], ["Ti", 0.7457, 0.5465, 0.6899], ["Al", 0.1262, 0.7046, 0.8334], ["O", 0.3427, 0.0598, 0.7492], ["Ti", 0.8467, 0.6091, 0.8497], ["O", 0.1111, 0.1765, 0.7301]]}, "structure_after_r2scan": {"lattice_angstrom": [[10.88, 0.0, 0.0], [0.0, 10.88, 0.0], [0.0, 0.0, 32.261]], "sites_fractional": [["Si", 0.9709, 0.9735, 0.4236], ["Si", 0.265, 0.2738, 0.4194], ["Si", 0.0203, 0.5403, 0.425], ["Si", 0.2309, 0.7447, 0.425], ["Si", 0.5283, 0.0286, 0.4257], ["Si", 0.7179, 0.2498, 0.4202], ["Si", 0.473, 0.4737, 0.4182], ["Si", 0.7736, 0.7595, 0.4219], ["Si", 0.119, 0.3849, 0.3818], ["Si", 0.3762, 0.124, 0.3813], ["Si", 0.1204, 0.8776, 0.3803], ["Si", 0.3718, 0.6326, 0.3822], ["Si", 0.6138, 0.3749, 0.3738], ["Si", 0.8708, 0.1304, 0.3839], ["Si", 0.6268, 0.8772, 0.3832], ["Si", 0.8794, 0.628, 0.3774], ["Si", 0.9988, 0.2515, 0.3397], ["Si", 0.2499, 0.0003, 0.3386], ["Si", 0.003, 0.7522, 0.3361], ["Si", 0.2494, 0.504, 0.3386], ["Si", 0.4938, 0.2439, 0.3353], ["Si", 0.7509, 0.0017, 0.3392], ["Si", 0.5015, 0.7527, 0.3394], ["Si", 0.7506, 0.5006, 0.337], ["Si", 0.125, 0.125, 0.2951], ["Si", 0.375, 0.375, 0.2951], ["Si", 0.125, 0.625, 0.2951], ["Si", 0.375, 0.875, 0.2951], ["Si", 0.625, 0.125, 0.2951], ["Si", 0.875, 0.375, 0.2951], ["Si", 0.625, 0.625, 0.2951], ["Si", 0.875, 0.875, 0.2951], ["Si", 0.0, 0.0, 0.2529], ["Si", 0.25, 0.25, 0.2529], ["Si", 0.0, 0.5, 0.2529], ["Si", 0.25, 0.75, 0.2529], ["Si", 0.5, 0.0, 0.2529], ["Si", 0.75, 0.25, 0.2529], ["Si", 0.5, 0.5, 0.2529], ["Si", 0.75, 0.75, 0.2529], ["Si", 0.125, 0.375, 0.2108], ["Si", 0.375, 0.125, 0.2108], ["Si", 0.125, 0.875, 0.2108], ["Si", 0.375, 0.625, 0.2108], ["Si", 0.625, 0.375, 0.2108], ["Si", 0.875, 0.125, 0.2108], ["Si", 0.625, 0.875, 0.2108], ["Si", 0.875, 0.625, 0.2108], ["Si", 0.0, 0.25, 0.1686], ["Si", 0.25, 0.0, 0.1686], ["Si", 0.0, 0.75, 0.1686], ["Si", 0.25, 0.5, 0.1686], ["Si", 0.5, 0.25, 0.1686], ["Si", 0.75, 0.0, 0.1686], ["Si", 0.5, 0.75, 0.1686], ["Si", 0.75, 0.5, 0.1686], ["Si", 0.125, 0.125, 0.1265], ["Si", 0.375, 0.375, 0.1265], ["Si", 0.125, 0.625, 0.1265], ["Si", 0.375, 0.875, 0.1265], ["Si", 0.625, 0.125, 0.1265], ["Si", 0.875, 0.375, 0.1265], ["Si", 0.625, 0.625, 0.1265], ["Si", 0.875, 0.875, 0.1265], ["Si", 0.0064, 0.9941, 0.0831], ["Si", 0.2518, 0.2478, 0.0844], ["Si", 0.9987, 0.5062, 0.0844], ["Si", 0.251, 0.7442, 0.0831], ["Si", 0.5018, 0.0023, 0.0833], ["Si", 0.7541, 0.2407, 0.0844], ["Si", 0.5026, 0.4989, 0.0843], ["Si", 0.7497, 0.7483, 0.0834], ["Si", 0.1355, 0.3878, 0.0456], ["Si", 0.3706, 0.1201, 0.0399], ["Si", 0.1245, 0.8621, 0.0387], ["Si", 0.38, 0.622, 0.0402], ["Si", 0.6232, 0.3632, 0.0446], ["Si", 0.8843, 0.1201, 0.0405], ["Si", 0.6309, 0.8794, 0.0411], ["Si", 0.8687, 0.621, 0.039], ["Si", 0.997, 0.2779, 0.0075], ["Si", 0.2722, 0.9665, 0.9986], ["Si", 0.9776, 0.7566, 0.9954], ["Si", 0.2771, 0.4775, 0.9972], ["Si", 0.4791, 0.2666, 0.0005], ["Si", 0.7825, 0.9734, 0.9979], ["Si", 0.4868, 0.7711, 0.0017], ["Si", 0.7691, 0.4575, 0.0028], ["O", 0.6878, 0.4944, 0.5314], ["Ti", 0.4689, 0.5458, 0.6347], ["O", 0.9719, 0.6621, 0.8635], ["O", 0.6454, 0.9172, 0.5745], ["O", 0.4674, 0.9179, 0.8127], ["O", 0.8757, 0.2649, 0.7623], ["O", 0.7929, 0.4867, 0.6266], ["Al", 0.6371, 0.0692, 0.6736], ["O", 0.9736, 0.2484, 0.6086], ["Al", 0.6137, 0.9398, 0.8408], ["O", 0.3847, 0.7808, 0.7312], ["O", 0.9333, 0.4922, 0.6911], ["O", 0.5909, 0.6371, 0.594], ["O", 0.4827, 0.9715, 0.4688], ["O", 0.6929, 0.4657, 0.9589], ["Ti", 0.021, 0.9023, 0.7694], ["O", 0.0239, 0.6888, 0.9525], ["O", 0.3207, 0.5587, 0.606], ["O", 0.8907, 0.262, 0.6757], ["O", 0.3172, 0.4691, 0.7494], ["Ti", 0.6968, 0.0811, 0.577], ["O", 0.5982, 0.6345, 0.6755], ["O", 0.1367, 0.6196, 0.7105], ["Al", 0.2222, 0.4411, 0.5852], ["O", 0.4962, 0.121, 0.6535], ["O", 0.0325, 0.0187, 0.4664], ["Ti", 0.587, 0.2232, 0.8322], ["O", 0.553, 0.7129, 0.961], ["O", 0.382, 0.8698, 0.986], ["O", 0.8705, 0.8672, 0.4366], ["O", 0.355, 0.6054, 0.6797], ["O", 0.9542, 0.7294, 0.7811], ["O", 0.4234, 0.83, 0.544], ["O", 0.1973, 0.6484, 0.8695], ["O", 0.7146, 0.133, 0.7159], ["Al", 0.2019, 0.4268, 0.7869], ["O", 0.5936, 0.1022, 0.7847], ["Ti", 0.9819, 0.5103, 0.5272], ["Al", 0.29, 0.2765, 0.8447], ["O", 0.1125, 0.9142, 0.7206], ["Al", 0.4595, 0.7849, 0.7816], ["O", 0.1301, 0.6375, 0.4368], ["O", 0.8365, 0.1164, 0.552], ["O", 0.0122, 0.0584, 0.7874], ["Ti", 0.1965, 0.613, 0.655], ["Al", 0.4523, 0.2327, 0.6077], ["O", 0.3788, 0.3706, 0.9848], ["O", 0.7293, 0.0324, 0.9542], ["Ti", 0.9882, 0.5548, 0.7477], ["O", 0.9193, 0.3636, 0.5364], ["Ti", 0.6948, 0.4196, 0.9048], ["O", 0.0896, 0.2424, 0.9695], ["Al", 0.8403, 0.3541, 0.8075], ["O", 0.3704, 0.6652, 0.8001], ["Ti", 0.9444, 0.4023, 0.6421], ["O", 0.7515, 0.3513, 0.4556], ["Al", 0.3371, 0.5898, 0.8481], ["O", 0.2522, 0.9957, 0.667], ["O", 0.2564, 0.2278, 0.8939], ["O", 0.6021, 0.8397, 0.8819], ["Ti", 0.9487, 0.2954, 0.8878], ["O", 0.5786, 0.3157, 0.8833], ["O", 0.7103, 0.5932, 0.8917], ["O", 0.7171, 0.9151, 0.8005], ["O", 0.4155, 0.1904, 0.8246], ["O", 0.3549, 0.0849, 0.5953], ["O", 0.3696, 0.3741, 0.433], ["Al", 0.9122, 0.1317, 0.6423], ["O", 0.7897, 0.264, 0.9175], ["Ti", 0.704, 0.5058, 0.4772], ["Al", 0.3889, 0.0013, 0.6396], ["O", 0.6121, 0.9339, 0.7043], ["O", 0.8466, 0.9112, 0.7427], ["O", 0.1037, 0.1663, 0.5396], ["Ti", 0.1539, 0.1497, 0.9284], ["O", 0.6367, 0.0857, 0.8674], ["O", 0.8825, 0.5066, 0.7947], ["Al", 0.7412, 0.5593, 0.5773], ["O", 0.9627, 0.2748, 0.8329], ["O", 0.4557, 0.6118, 0.8826], ["Ti", 0.2857, 0.6224, 0.7426], ["O", 0.2154, 0.0137, 0.9546], ["Al", 0.4354, 0.065, 0.7888], ["O", 0.73, 0.6898, 0.8176], ["Al", 0.1451, 0.1015, 0.4894], ["O", 0.8799, 0.8669, 0.9829], ["Ti", 0.7827, 0.7645, 0.769], ["O", 0.5453, 0.5115, 0.4602], ["O", 0.2757, 0.0376, 0.5159], ["O", 0.6802, 0.3258, 0.8057], ["Ti", 0.53, 0.8046, 0.5836], ["O", 0.2805, 0.8126, 0.466], ["O", 0.4668, 0.8553, 0.6371], ["Al", 0.9578, 0.2218, 0.5549], ["O", 0.8877, 0.6082, 0.5606], ["Al", 0.3667, 0.9078, 0.4986], ["O", 0.9972, 0.0017, 0.646], ["O", 0.1125, 0.4679, 0.6298], ["O", 0.2198, 0.5316, 0.9535], ["Al", 0.1101, 0.9074, 0.6637], ["O", 0.6997, 0.4049, 0.7101], ["O", 0.7507, 0.0867, 0.6337], ["O", 0.7362, 0.6693, 0.46], ["Al", 0.258, 0.1478, 0.5584], ["O", 0.3047, 0.2979, 0.5798], ["O", 0.0355, 0.4336, 0.9043], ["Ti", 0.5772, 0.6964, 0.9054], ["O", 0.2019, 0.2188, 0.4601], ["O", 0.1436, 0.5894, 0.7886], ["O", 0.0124, 0.1438, 0.8996], ["Al", 0.7071, 0.0082, 0.7537], ["Al", 0.7898, 0.2739, 0.7178], ["O", 0.5971, 0.7507, 0.7527], ["O", 0.8884, 0.371, 0.9908], ["O", 0.1395, 0.4922, 0.5434], ["Al", 0.2177, 0.0463, 0.7186], ["Ti", 0.5304, 0.7783, 0.6995], ["O", 0.1295, 0.8481, 0.8082], ["O", 0.2998, 0.4369, 0.8348], ["O", 0.1462, 0.7627, 0.6423], ["O", 0.8177, 0.4208, 0.8631], ["O", 0.5795, 0.1944, 0.5759], ["Ti", 0.104, 0.5839, 0.9162], ["O", 0.0653, 0.4054, 0.755], ["O", 0.6256, 0.1403, 0.4369], ["O", 0.951, 0.5174, 0.4693], ["O", 0.8112, 0.6468, 0.7262], ["Ti", 0.6621, 0.151, 0.9232], ["Ti", 0.0469, 0.2154, 0.7706], ["O", 0.1889, 0.266, 0.8018], ["O", 0.4875, 0.387, 0.6312], ["O", 0.5478, 0.207, 0.9595], ["Ti", 0.7525, 0.5387, 0.6863], ["Al", 0.0901, 0.7019, 0.8266], ["O", 0.3453, 0.0499, 0.7477], ["Ti", 0.8308, 0.5944, 0.8458], ["O", 0.1202, 0.1723, 0.7234]]}, "definitions": "The barrier for holes is the channel's valence edge less the insulator's, and that for electrons is the insulator's conduction edge less the channel's. By our own rule, the glass's valence edge passes over one filled level for every 20 anions, which in oxides usually puts it 0.2 to 0.7 eV under the highest, and with nitrogen can put it further. Its conduction edge passes over up to as many empty levels that are spread over fewer than ten atoms.", "notes_on_the_results": {"why_null": "Most of this design's stacks have no gap, so charge can cross their interfaces and pin the line-up. The mean barriers are left null, as are those of each stack with no gap."}, "run_times": ["r²SCAN and HSE06 on the channel's crystal in our DFT code (8 atoms): 26 s on 16 vCPUs (Intel Xeon).", "melt, quench and vibrations of the glass with PET-MAD, 6 runs (110 atoms): 818 to 1,363 s each on 4 vCPUs (Intel Xeon).", "r²SCAN relaxation of the glass in our DFT code, 6 runs (110 atoms): 114 to 442 s each on 16 vCPUs (AMD EPYC, Intel Xeon).", "levels of the glass in our DFT code, once with HSE06 and twice with dielectric-dependent PBE0, 6 runs (110 atoms): 258 to 387 s each on 16 vCPUs (AMD EPYC, Intel Xeon).", "melt and quench of the insulator on the channel with PET-MAD, 10 runs (225 atoms): 564 to 2,998 s each on 16 vCPUs (AMD EPYC, Intel Xeon).", "r²SCAN relaxation of the stack in our DFT code, 10 runs (225 atoms): 128 to 226 s each on 16 vCPUs (AMD EPYC, Intel Xeon)."]}